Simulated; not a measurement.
{"property": "binding energies and charge levels of a defect pair", "host": "zinc-blende BAs", "formula": "BAs", "space_group": "F-43m", "defect": "an interstitial H next to an interstitial H", "symbol": "H_i–H_i", "method": "The defects' values and the gaps are calculated by DFT, and not measured. The main ones are the hybrid HSE06's, with r²SCAN's beside them where those were obtained. The program is the DFT code, a plane-wave PAW code, at 420 eV, with one mean-value k-point in each supercell. In every functional the cell is held at r²SCAN's lattice, and the host's sites and the distances between them are r²SCAN's. At each charge r²SCAN relaxed many starts in the small cell (sites, bonds made or broken, spins and random moves), and the best of those in the main cell. HSE06 then relaxed the best few at the charges that might be stable, with further starts where a carrier might settle on one atom. In the main cell the lowest states' energies add r²SCAN's change from that k-point to a 2×2×2 mesh. Charged cells have Kumagai and Oba's correction (Phys. Rev. B 89, 195205), by our own code, with the static permittivity. Band edges are the perfect crystal's in the same functional, a hybrid's from a coarse mesh plus r²SCAN's change to a fine one, and they aren't shifted to the measured gap. As a check of the size, r²SCAN's lowest structures were relaxed again in the large cell. There is no spin–orbit coupling, dispersion term or vibrational energy. Each run's spin is collinear and fixed. Open shells with no net spin were tried only on dangling bonds in a covalent crystal, or where some moments had turned over by themselves. Holes on separate anions were mostly tried only with parallel spins, so their net spin is undecided.", "known_error": "Against 60 measured levels of pairs, most of them in Si and none a deep one in an oxide, this method's HSE06 missed by 0.09 eV on average and by at most 0.42, so close levels or spins may be in the wrong order, and 14 of the 60 came out metastable or at or beyond a band's edge. Against 18 measured binding energies HSE06 missed by 0.21 eV on average and by at most 0.74, nearly always binding too strongly. Other functionals' values weren't checked against measurements. Levels in wide-gap oxides and nitrides are probably less sure, since they move with the share of exact exchange. The large cell moved about 95% of r²SCAN's levels and bindings by 0.09 eV or less, though it tends to move a layered host's further. Searching 61 defects again, with three times the random moves, found a lower state in HSE06 for 5 of them, by 0.2 to 0.5 eV, and at 7 of 183 stable charges.", "definitions": "The two parts are nearest neighbours of their kinds of site, and an interstitial lies beside its partner or on an atom beside it. A binding energy is the separate parts' energy less the pair's, so it's positive where they attract. At a fixed charge the parts share it in the cheapest way that their counted states allow, which may leave a hole (h⁺) or an electron (e⁻) to the crystal. At a given Fermi level each has its own stable charge, and electrons come and go at that level. A neutral defect is the lowest of its neutral state and its charged ones with their carriers given to the crystal, at the band's edge or self-trapped. Each charge has the lowest sites, shape and spin that were found for it, so a level may join states on unlike sites. Levels are thermodynamic. Stable charges, structures and unlabelled values are HSE06's. A level at or just beyond an edge is of a localised state, and may lie inside the real gap, above all where HSE06's is too narrow. Another functional's values are for the same charges, from its own valence band, and may lie outside its own gap. They're left out where no such state was obtained in it, or its lowest isn't counted. A state isn't counted if a carrier has over 30% of its weight spread on the far half of the atoms, so shallow, hydrogen-like levels are missing, and such a donor or acceptor shows as charged across the gap. Nor is one in which the host breaks down at an extreme charge, by joining its anions with more holes than the parts bring or by further atoms leaving their sites, though most that have a milder charge's shape do count, as do most pairs with v_O at +2. Such states weren't searched in full. A state's energy is its cell's less the perfect cell's, with its electrons exchanged at the valence band's top and no reservoir for its atoms. Its nearest atoms are in Å from its middle. An atom's moment is the spin in its share of the cell, which can be a neighbour's dangling bond's. A small v is a vacancy.", "notes_with_values_in_HSE06_unless_they_name_another_method": [], "band_gap_eV": {"HSE06": 1.83, "r2SCAN": 1.38}, "binding_energies": {"at_fixed_charge": [{"reaction": "H_i(0) + H_i(0) → H_i–H_i(0)", "binding_eV": {"HSE06": 2.11, "r2SCAN": 1.93, "r2SCAN_in_the_large_cell": 1.91}}], "by_fermi_level_in_HSE06": [{"fermi_level": "the valence band's top", "reaction": "H_i(+1) + H_i(+1) + 2 e⁻ → H_i–H_i(0)", "binding_eV": {"HSE06": 0.84}}, {"fermi_level": "mid-gap", "reaction": "H_i(0) + H_i(0) → H_i–H_i(0)", "binding_eV": {"HSE06": 2.11}}, {"fermi_level": "the conduction band's bottom", "reaction": "H_i(-1) + H_i(-1) → H_i–H_i(0) + 2 e⁻", "binding_eV": {"HSE06": 0.4}}], "between_neutral_defects_in_HSE06": {"binding_eV": {"HSE06": 2.11}, "with_their_carriers_in_the_crystal": []}}, "stable_charges_in_HSE06": [0], "charge_transition_levels": [], "parts_alone": {"H_i": {"stable_charges_in_HSE06": [1, 0, -1], "charge_transition_levels": [{"transition": "(+1/0)", "above_valence_band_eV": {"HSE06": 0.63, "r2SCAN": 0.33, "r2SCAN_in_the_large_cell": 0.32}, "below_conduction_band_in_HSE06_eV": 1.19}, {"transition": "(0/-1)", "above_valence_band_eV": {"HSE06": 0.97, "r2SCAN": 0.76, "r2SCAN_in_the_large_cell": 0.77}, "below_conduction_band_in_HSE06_eV": 0.85}]}}, "states": [{"method": "HSE06, with r²SCAN's change to the finer mesh in its energy", "charge": 2, "stable_for_fermi_levels_eV": null, "net_spin_μB": 0, "structure": "One H lies between the sites, with 1 B at 1.28 Å. One H lies between the sites, with 1 B at 1.28 Å. Those two atoms are 2.53 Å apart. Of the host's other atoms, these have drawn apart: B–As from 2.07 to 2.77 Å and As–B from 2.07 to 2.77 Å.", "energy_eV": {"HSE06": -28.015}, "of_which_Kumagai_Oba_correction_eV": 0.599}, {"method": "HSE06, with r²SCAN's change to the finer mesh in its energy", "charge": 0, "stable_for_fermi_levels_eV": [0.0, 1.83], "net_spin_μB": 0, "structure": "One H lies between the sites, with 1 As at 1.49 Å and 1 B at 1.67 Å. One H lies between the sites, with 1 B at 1.18 Å. Those two atoms are 2.85 Å apart. Of the host's other atoms, these have drawn apart: B–As from 2.07 to 3.17 Å.", "energy_eV": {"HSE06": -29.135}, "of_which_Kumagai_Oba_correction_eV": 0, "nearest_atoms": ["H -0.83 0.82 -0.82", "H 0.83 -0.82 0.82", "B 0.15 -0.14 0.14", "As -1.68 1.69 -1.69", "B 2.14 -2.13 -0.34", "B 2.14 0.34 2.13", "B -0.33 -2.13 2.13", "As 0.95 -0.94 -1.54", "As 0.95 1.54 0.94", "As -1.53 -0.94 0.94", "As 3.30 -0.88 0.88", "As 0.89 -3.29 0.88", "As 0.89 -0.88 3.29", "B -2.76 0.34 -2.77", "B -2.76 2.77 -0.33", "B -0.32 2.77 -2.77"], "next_state_found": {"method": "HSE06, with r²SCAN's change to the finer mesh in its energy", "higher_by_eV": {"HSE06": 0.03}, "net_spin_μB": 0, "structure": "One H lies between the sites, with 1 H at 0.74 Å, 3 B at 1.98 to 2.05 Å and 3 As at 2.21 to 2.27 Å. One H lies between the sites, with 1 H at 0.74 Å and 1 B at 1.74 Å. Those two atoms are 0.74 Å apart."}}, {"method": "HSE06, with r²SCAN's change to the finer mesh in its energy", "charge": -1, "stable_for_fermi_levels_eV": null, "net_spin_μB": 1, "structure": "One H lies between the sites, with 1 B at 1.18 Å. One H lies between the sites, with 1 B at 1.18 Å. Those two atoms are 2.01 Å apart. Of the host's other atoms, these have drawn together: As–As from 3.38 to 2.71 Å. Of the host's other atoms, these have drawn apart: As–B from 2.07 to 2.96 Å and As–B from 2.07 to 3.12 Å. Its largest moments, in μB, are 0.25 on As.", "energy_eV": {"HSE06": -26.799}, "of_which_Kumagai_Oba_correction_eV": 0.126}, {"method": "HSE06, with r²SCAN's change to the finer mesh in its energy", "charge": -2, "stable_for_fermi_levels_eV": null, "net_spin_μB": 0, "structure": "One H lies between the sites, with 1 B at 1.19 Å. One H lies between the sites, with 1 B at 1.19 Å. Those two atoms are 3.28 Å apart. Of the host's other atoms, these have drawn apart: As–B from 2.07 to 2.84 Å and B–As from 2.07 to 2.87 Å.", "energy_eV": {"HSE06": -24.93}, "of_which_Kumagai_Oba_correction_eV": 0.529}], "search": {"charges_tried": [-2, -1, 0, 1, 2, 3, 4], "r2SCAN_relaxations_in_the_small_cell": 346, "r2SCAN_relaxations_in_the_main_cell": 34, "HSE06_relaxations": 13}, "host_crystal": {"lattice": "relaxed in r²SCAN", "primitive_cell_Å": ["2.3919 -2.3919 0.0000", "-2.3919 0.0000 -2.3919", "2.3919 2.3919 0.0000"], "atoms_Å": ["B 0.0000 0.0000 0.0000", "As 1.1960 -1.1960 -1.1960"], "static_permittivity_in_r2SCAN_xx_yy_zz": [9.4, 9.4, 9.4], "supercells": {"small": {"atoms": 64, "nearest_image_Å": 9.6}, "main": {"atoms": 216, "nearest_image_Å": 14.4, "matrix": [[-3, 0, 3], [-3, 0, -3], [-3, -6, -3]], "k_point": [0.23, -0.23, -0.25]}, "large": {"atoms": 512, "nearest_image_Å": 19.1}}}, "run_times": ["search of many r²SCAN relaxations, four at a time, in the small cell, 9 runs (65 to 66 atoms): 274 to 1,098 s each on 16 vCPUs (AMD EPYC).", "r²SCAN relaxation, in the main cell, 35 runs: 4 to 9 s each on one H100.", "HSE06 band edges, in the primitive cell (2 atoms): 8 s on 32 vCPUs (AMD EPYC).", "r²SCAN band edges, in the primitive cell, 2 runs (2 atoms): 6 to 22 s each on 32 vCPUs (AMD EPYC).", "HSE06 relaxation, in the main cell, 14 runs: 8 to 36 s each on one H100.", "r²SCAN single point, in the main cell on 2×2×2 k-points, 19 runs: 6 to 10 s each on one H100.", "r²SCAN single point, in the main cell, 7 runs: 4 to 5 s each on one H100.", "r²SCAN relaxation, in the large cell, 3 runs: 9 to 12 s each on one H100."]}